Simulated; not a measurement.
{"formula": "PuWB3", "space_group": "P2_1/m", "property": "relaxed structure and formation energy", "method": {"name": "r²SCAN", "program": "dft", "known_error": "On compounds of Pa to Cm in our tests, with or without rVV10, it missed over 50 measured formation enthalpies by 0.07 to 0.08 eV per atom and 147 volumes by 2.2% on average."}, "notes": ["A learned potential took the relaxation's first steps, and DFT finished it. No distortion of lower symmetry was looked for, except any that an order of spins or orbitals brings, so the crystal may be unstable against one.", "The values with spin–orbit coupling rest on a further run, with no atom moved and the spins started along c. All the others leave it out. With Pa to Cm we haven't tested the coupling's effect on the formation energy against measurement, and it can differ much between functionals and between programs.", "The hull is built from a list of measured and predicted phases of these elements, in the same method. Most of those were relaxed by a learned potential and then loosely by DFT, which in a few left the potential's cell as it was.", "In our tests the cohesive energies of 22 transition metals missed by 0.4 eV per atom on average, and a compound carries its elements' errors in proportion.", "In our tests the cohesive energies of Th to Cm missed by up to 1 eV per atom.", "The density takes Pu's mass number as 244.", "The states at the Fermi level are averaged over about 0.1 eV.", "A label such as B1 counts that element's sites, in the structure's order.", "Our list of phases has no other structure of this formula, so none was compared.", "A partly filled 5f shell has several states in r²SCAN, and a calculation can end in one that is up to 0.1 eV per atom above the lowest, with another gap and another ranking of the magnetic orders. In our tests, r²SCAN's volumes for metals with moments on plutonium ran from 6% too small to 10% too large.", "The moments on plutonium are the spins alone, without the orbital moment, which opposes the spin and is usually as large or larger. The real moments on plutonium, and their order, may be quite different, and in many such metals they vanish. With five 5f electrons plutonium's real moment is about 1 μB at most, and with six it is zero, so a larger spin here doesn't mean a larger real moment.", "Plutonium has no stable isotope, so this crystal is radioactive.", "DFT can miss strong correlation in the 5f bands of plutonium, so the real states at the Fermi level may be quite different.", "r²SCAN can give a metal moments that are too large, or that the real one lacks, and can choose the wrong order."], "values": {"formation_energy_eV_per_atom": -0.525, "energy_above_hull_meV_per_atom": 0, "cohesive_energy_eV_per_atom": 6.48, "band_gap_eV": 0.0, "states_at_fermi_level_per_eV_per_atom": 0.41, "unenhanced_sommerfeld_coefficient_mJ_per_K2_per_mol_of_atoms": 0.96, "density_g_per_cm3": 13.35, "volume_Å3_per_atom": 11.45, "magnetic_order": "antiferromagnetic", "kind_of_order_is_decided_in_this_method": true, "net_moment_μB_per_formula_unit": 0.0, "formation_energy_with_spin_orbit_eV_per_atom": -0.538, "band_gap_with_spin_orbit_eV": 0.0, "states_at_fermi_level_with_spin_orbit_per_eV_per_atom": 0.39, "dimensions_of_bonding": 3, "is_polar": false, "nearest_neighbours_Å": {"B–B": 1.8, "W–B": 2.3, "Pu–B": 2.66}, "neighbours": {"Pu": "10 B at 2.66 to 3.14 Å, 4 Pu (2 at 3.11 and 2 at 3.28 Å) and 6 W at 3.20 to 3.59 Å", "W": "9 B at 2.30 to 2.34 Å, 2 W at 3.11 Å and 6 Pu at 3.20 to 3.59 Å", "B1": "2 B at 1.80 Å (119° apart), 3 W (1 at 2.30 and 2 at 2.32 Å) and 4 Pu (2 at 2.78, 1 at 2.82 and 1 at 3.14 Å)", "B2": "3 B at 1.82 Å, 3 W (1 at 2.31 and 2 at 2.34 Å) and 3 Pu (2 at 2.66 and 1 at 2.77 Å)", "B3": "3 B at 1.82 Å, 3 W (1 at 2.31 and 2 at 2.34 Å) and 3 Pu (2 at 2.68 and 1 at 2.78 Å)"}, "lowest_mixture_of_other_formulas": [{"formula": "PuWB4", "space_group": "Pbam", "share_of_atoms": 0.9, "formation_energy_eV_per_atom": -0.539, "structure_is_from": "the Materials Project"}, {"formula": "Pu", "space_group": "C2/m", "share_of_atoms": 0.05, "formation_energy_eV_per_atom": -0.025, "lies_below_the_elements_reference": true, "structure_is_from": "the Materials Project"}, {"formula": "W", "share_of_atoms": 0.05}], "energy_above_that_mixture_meV_per_atom": -38}, "structure": {"cell": {"a": 5.508, "b": 3.111, "c": 6.871, "beta": 103.48}, "sites": [["Pu", "2e", 0.1652, 0.25, 0.1973], ["W", "2e", 0.3134, 0.25, 0.716], ["B", "2e", 0.5839, 0.25, 0.0274], ["B", "2e", 0.5877, 0.25, 0.5075], ["B", "2e", 0.9177, 0.25, 0.5074]], "relaxed_in": "r²SCAN", "before_relaxation": {"source": "a guess, made by putting other elements into another crystal's structure, and relaxing or resizing it with learned potentials", "space_group": "P2_1/m", "cell": {"a": 5.518, "b": 3.117, "c": 6.836, "beta": 103.25}, "sites": [["Pu", "2e", 0.1637, 0.25, 0.1952], ["W", "2e", 0.3137, 0.25, 0.7161], ["B", "2e", 0.5772, 0.25, 0.0283], ["B", "2e", 0.5869, 0.25, 0.5082], ["B", "2e", 0.9183, 0.25, 0.508]]}}, "notes_on_the_results": {"notes": ["The formation energy is relative to distorted δ-Pu (not its usual form, antiferromagnetic in r²SCAN, unlike the real metal), bcc W and α-rhombohedral B.", "The relaxed crystal is itself among the listed phases, one built by analogy with a form of GdWB₃."]}, "run_times": {"relaxation_and_ground_state": ["The learned potential PET-OMat, first guess at the structure, which DFT may not use (10 atoms): 13 s on 4 vCPUs (AMD EPYC).", "r²SCAN single point (10 atoms, 80 k-points, spin-polarised): 18 s on 4 vCPUs (AMD EPYC).", "r²SCAN single point, 19 runs (spin-polarised): from 10 s (10 atoms, 280 k-points, light settings) to 47 s (20 atoms, 150 k-points, light settings) on 16 vCPUs (AMD EPYC), summing to 6.8 min.", "r²SCAN relaxation, 2 runs (10 atoms, 320 k-points, spin-polarised): 68 s (9 steps) and 87 s (8 steps) on 16 vCPUs (AMD EPYC).", "r²SCAN single point with band energies (10 atoms, 780 k-points, bands at 516 k-points, spin-polarised): 53 s on 16 vCPUs (AMD EPYC).", "r²SCAN single point with density of states (10 atoms, 180 k-points, 1,440-point k-mesh for the density of states, spin-polarised): 22 s on 16 vCPUs (AMD EPYC).", "r²SCAN+SOC single point with density of states (10 atoms, 180 k-points, 1,440-point k-mesh for the density of states): 2.1 min on 16 vCPUs (AMD EPYC).", "Together these used 3.4 vCPU-hours."]}}